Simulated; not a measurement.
{"formula": "Rb4TlLa3O8", "space_group": "R-3m", "property": "Bader charges", "method": {"name": "r²SCAN, with Bader's analysis of the density", "program": "our DFT code", "known_error": "In our tests on over 100 crystals, our DFT code's and VASP's mean charges of an element differed by 0.01 e in the median, and by about 0.3 e at most, in perchlorates, where our DFT code's match a calculation with all the electrons."}, "notes": ["Sites are numbered by element in the order of the structure's list, and are given only where an element's atoms differ by 0.05 e or more.", "A Bader charge is not an oxidation state: in a salt it's usually smaller, and in an alloy it also counts how the atoms share the space.", "Our own script averages the atoms' charges, and gives any maximum of the density on a bond between two like atoms of a non-metal or metalloid to those atoms.", "The values leave out spin–orbit coupling.", "The remaining notes are on the crystal's structure and ground state.", "The gap in r²SCAN is typically 20 to 30% too narrow, by our tests."], "structure": {"cell": {"a": 7.343, "c": 19.624}, "sites": [["Rb", "3a", 0, 0, 0], ["Rb", "9e", 0.5, 0, 0], ["Tl", "3b", 0, 0, 0.5], ["La", "9d", 0.5, 0, 0.5], ["O", "6c", 0, 0, 0.2268], ["O", "18h", 0.164, 0.836, 0.5626]], "relaxed_in": "r²SCAN", "starting_structure": "a calculated one from the Alexandria database"}, "values": {"mean_charges_e": {"Rb": 0.81, "Tl": 1.41, "La": 2.06, "O": -1.36}, "charges_of_unlike_sites_e": {"O1": -1.41, "O2": -1.34}, "mean_basin_volumes_Å3": {"Rb": 24.6, "Tl": 18.4, "La": 19.1, "O": 16.4}}, "ground_state": {"method": "r²SCAN", "program": "our DFT code", "energy_above_hull_meV_per_atom": 37, "magnetic_order": "none"}, "run_times": {"this_property": ["Our DFT code, r²SCAN single point with Bader charges (16 atoms, 5×5×5 k-mesh): 22 s on 4 vCPUs (Intel Xeon)."]}}